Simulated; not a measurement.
{"formula": "Ta6Ru5Pt", "space_group": "Immm", "property": "orbital make-up of the electronic states", "method": {"name": "r²SCAN, with Löwdin's projections of the states", "program": "our DFT code", "known_error": "In our tests on 61 crystals, our DFT code and VASP agreed within 0.05 eV on a centre and 1 point on a share nine times in ten, but another choice of orbitals often changes a share by 10 to 60% of itself, and typically moves a centre by 0.1 eV, or by 0.3 for an early metal's d and 0.7 for a metal's p."}, "notes": ["Our DFT code projects the states on free atoms' orbitals, made orthogonal by Löwdin's method, and our own script averages over energy, so counts and shares are approximate.", "A shell's centre is the mean energy of the middle 80% of its filled states, over all its element's atoms, and its marks are the means around their 10% and 90% points. Its count includes its share of the bonds, so a formally empty shell has one too.", "Energies are from the Fermi level, and states are counted down to −12 eV, or −17 for Ta 5d. A shell may have gaps between its marks, so its centre is a mean and needn't be a level. Weight in a distant band can pull a mark far out, and the centre too.", "Densities of states are of both spins, and are converged to about 5%, except beside narrow peaks and in dips. Those at the Fermi level are averaged over about 0.1 eV, so beside a steep edge they take in its tail.", "The rest of the states lies in shells that aren't named, such as most elements' outer s, or in no orbital, as between the atoms. Most metals' empty p shells aren't projected on, so their neighbours' counts and shares take in part of that weight.", "These states are calculated without spin–orbit coupling, which would split Pt 5d and Ta 5d."], "structure": {"cell": {"a": 4.213, "b": 7.105, "c": 12.698}, "sites": [["Ta", "4g", 0, 0.2365, 0], ["Ta", "8l", 0, 0.2559, 0.3321], ["Ru", "2b", 0, 0.5, 0.5], ["Ru", "4i", 0, 0, 0.1731], ["Ru", "4j", 0.5, 0, 0.3427], ["Pt", "2c", 0.5, 0.5, 0]], "relaxed_in": "r²SCAN", "starting_structure": "a calculated one from the Alexandria database"}, "values": {"filled_shells": {"Ta 5d": {"electrons_per_atom": 3.8, "centre_eV": -3.11, "lower_mark_eV": -5.5, "upper_mark_eV": -0.5}, "Ru 4d": {"electrons_per_atom": 7.3, "centre_eV": -3.12, "lower_mark_eV": -5.1, "upper_mark_eV": -1.2}, "Pt 5d": {"electrons_per_atom": 8.8, "centre_eV": -4.46, "lower_mark_eV": -5.9, "upper_mark_eV": -1.9}}, "states_at_the_fermi_level_per_eV_per_atom": 0.82, "mean_states_per_eV_per_atom_in_ranges_from_the_fermi_level": {"−1.5 to 0 eV": 0.66, "−0.3 to 0 eV": 0.8, "0 to 0.3 eV": 0.83, "0 to 1.5 eV": 0.87}, "shares_at_the_fermi_level_percent": {"Ta 5d": 55, "Ru 4d": 31, "Pt 5d": 3, "the rest": 11}, "states_at_the_fermi_level_per_eV_per_atom_of_its_element": {"Ta 5d": 0.9, "Ru 4d": 0.61, "Pt 5d": 0.28}}, "ground_state": {"method": "r²SCAN", "program": "our DFT code", "energy_above_hull_meV_per_atom": 92, "magnetic_order": "none"}, "notes_on_the_results": {"notes": ["Within 1.5 eV of the Fermi level the density of states, per eV and atom and averaged over about 0.1 eV, is highest (0.96) at +1.35 eV. Within 1.5 eV of the Fermi level it is lowest (0.42) at −0.95 eV."]}, "run_times": {"this_property": ["Our DFT code, r²SCAN single point with density of states (12 atoms, 9×9×9 k-mesh, 17×17×17 k-mesh for the density of states): 59 s on 16 vCPUs (AMD EPYC)."]}}